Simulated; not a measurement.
{"formula": "Nb2CAs", "space_group": "P6_3/mmc", "property": "the elastic constants, and the bulk, shear and Young's moduli, in a hybrid", "method": {"name": "small strains in a hybrid, starting from the crystal as relaxed in HSEsol", "program": "dft", "run_in": "HSEsol", "as_run": ["The DFT code strained the relaxed crystal in HSEsol. Its stresses are corrected for a coarse k-mesh by runs of r²SCAN. r²SCAN has next to no gap there, so a second coarse mesh checks that correction."], "in_general": "The crystal is strained slightly along each independent direction, in the hybrid that relaxed it and its own magnetic order. Each cell's atoms are relaxed on a coarse k-mesh, and r²SCAN's change of stress on a fine one corrects for that, except in a magnetic or correlated insulator, or where a strain nearly closes r²SCAN's gap. The moduli are Hill's means at 0 K. The DFT code relaxes the crystal and each strained cell's atoms, and gives the stresses. Our own scripts combine them and fit the constants."}, "structure": {"cell": {"a": 3.294, "c": 11.795}, "sites": [["Nb", "4f", "1/3", "2/3", 0.5944], ["C", "2a", 0, 0, 0], ["As", "2c", "1/3", "2/3", 0.25]], "relaxed_in": "HSEsol", "starting_structure": "a calculated one from the Materials Project"}, "values": {"bulk_modulus_in_GPa": 241, "shear_modulus_in_GPa": 150, "Young's_modulus_in_GPa": 373}, "notes_on_the_results": {"notes": ["The DFT code strained the relaxed crystal in HSEsol. Its stresses are corrected for a coarse k-mesh by runs of r²SCAN. r²SCAN has next to no gap there, so a second coarse mesh checks that correction.", "Elastic constants in GPa (atoms relaxed under strains of about 2%, x along a and y in the plane of a and b): C₁₁ = 396, C₁₂ = 126, C₁₃ = 179, C₃₃ = 415, C₄₄ = 199.", "A polycrystal, by Hill's mean: bulk modulus 241 GPa, shear modulus 150 GPa, Young's modulus 373 GPa, Poisson's ratio 0.24.", "With 243 k-points on the coarse mesh in place of 192, the bulk and shear moduli are 241 and 149 GPa, and single strains' stiffnesses move by up to 2%.", "Held at HSEsol's lattice and not its own, and with its atoms relaxed, r²SCAN gives a bulk modulus of 252 GPa and a shear modulus of 142 GPa."], "on_the_method": {"caveats": ["With 243 k-points on the coarse mesh in place of 192, the bulk and shear moduli are 241 and 149 GPa, and single strains' stiffnesses move by up to 2%."]}}, "run_times": {"this_calculation": ["r²SCAN relaxation in a fixed cell for the elastic constants, 5 runs (8 atoms, 2,646 k-points): from 15 s (3 steps) to 2.9 min (4 steps) on 16 vCPUs, summing to 4.8 min.", "HSEsol relaxation in a fixed cell for the elastic constants, 4 runs (8 atoms, 192 k-points): from 43 s (3 steps) to 5.4 min (5 steps) on 16 vCPUs, summing to 11 min.", "r²SCAN single point for the elastic constants, 10 runs (8 atoms): from 5 s (192 k-points) to 33 s (2,646 k-points) on 4 vCPUs (Intel Xeon), summing to 2.4 min.", "r²SCAN single point for the elastic constants, 2 runs (8 atoms, 2,646 k-points): 14 to 29 s each on 16 vCPUs.", "HSEsol single point for the elastic constants, 4 runs (8 atoms, 243 k-points): 42 to 51 s each on 16 vCPUs, summing to 3.1 min.", "Together these used 5.5 vCPU-hours."]}}